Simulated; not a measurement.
{"formula": "FeTe2O5Br", "space_group": "P2_1/c", "property": "relaxed structure and ground state", "method": {"name": "revPBE+D3", "program": "dft", "in_general": "The crystal is relaxed with density functional theory in a plane-wave PAW code, using revPBE+D3, with spin. That is revPBE, a GGA functional, with the D3(BJ) correction for dispersion forces. DFT starts from a learned potential's guess (PET-MAD or PET-OMat) where that lies near the starting structure, and from the starting structure too where the guess goes far. A few collinear magnetic orders are tried wherever a moment survives, and the relaxation keeps the starting symmetry unless such an order lowers it. All this is at 0 K, for perfectly ordered crystals, without zero-point energy, spin–orbit coupling or a Hubbard U."}, "caution": "Some of these results are doubtful; see the notes after them.", "structure": {"cell": {"a": 13.315, "b": 6.634, "c": 14.314, "beta": 107.92}, "sites": [["Fe", "4e", 0.0658, 0.2081, 0.145], ["Fe", "4e", 0.1202, 0.005, 0.4709], ["Te", "4e", 0.1095, 0.6915, 0.2152], ["Te", "4e", 0.1986, 0.52, 0.5195], ["Te", "4e", 0.2888, 0.2132, 0.3578], ["Te", "4e", 0.3651, 0.0309, 0.6403], ["Br", "4e", 0.3861, 0.6369, 0.7766], ["Br", "4e", 0.4352, 0.7296, 0.0397], ["O", "4e", 0.0169, 0.2479, 0.2562], ["O", "4e", 0.0367, 0.5117, 0.106], ["O", "4e", 0.0887, 0.7024, 0.4447], ["O", "4e", 0.1003, 0.5739, 0.6354], ["O", "4e", 0.1116, 0.2162, 0.0163], ["O", "4e", 0.1924, 0.0147, 0.3747], ["O", "4e", 0.2194, 0.2229, 0.7221], ["O", "4e", 0.2159, 0.0469, 0.8902], ["O", "4e", 0.2287, 0.5949, 0.0896], ["O", "4e", 0.3424, 0.2385, 0.5478]], "relaxed_in": "revPBE+D3", "starting_structure": "a measured one from the Crystallography Open Database", "before_relaxation": {"space_group": "P2_1/c", "cell": {"a": 13.396, "b": 6.597, "c": 14.29, "beta": 108.12}, "sites": [["Fe", "4e", 0.0621, 0.2052, 0.1437], ["Fe", "4e", 0.1178, 0.0015, 0.4757], ["Te", "4e", 0.1083, 0.6904, 0.2137], ["Te", "4e", 0.197, 0.5167, 0.5191], ["Te", "4e", 0.2802, 0.2119, 0.3582], ["Te", "4e", 0.3624, 0.0342, 0.6384], ["Br", "4e", 0.3824, 0.6451, 0.7782], ["Br", "4e", 0.4348, 0.7174, 0.0434], ["O", "4e", 0.0119, 0.2437, 0.2538], ["O", "4e", 0.037, 0.5127, 0.1031], ["O", "4e", 0.089, 0.7015, 0.4479], ["O", "4e", 0.0973, 0.5774, 0.6362], ["O", "4e", 0.111, 0.2134, 0.0186], ["O", "4e", 0.1872, 0.0172, 0.3778], ["O", "4e", 0.2097, 0.2294, 0.7245], ["O", "4e", 0.2108, 0.0527, 0.8921], ["O", "4e", 0.2281, 0.5882, 0.0908], ["O", "4e", 0.3348, 0.2381, 0.545]]}}, "values": {"volume_Å3_per_atom": 16.71, "density_g_per_cm3": 5.2, "formation_energy_eV_per_atom": -0.936, "band_gap_eV": 1.07, "least_direct_gap_eV": 1.07, "magnetic_order": "antiferromagnetic", "net_spin_moment_μB_per_formula_unit": 0.0, "largest_atomic_spin_moment_μB": 3.67}, "measured": ["Measured at 291 K: a = 13.396 Å, b = 6.597 Å, c = 14.290 Å and β = 108.12° (Becker et al., Journal of the American Chemical Society, 2006; COD 4101394). The relaxed volume is 0.2% larger. In the measured cell, the relaxed fractional coordinates put every atom within 0.16 Å of its measured place."], "notes_on_the_results": {"notes": ["Relaxed FeTe₂O₅Br: space group P2_1/c, 72 atoms in the primitive cell, 16.71 Å³ per atom, 5.20 g/cm³", "Neighbours: Fe1 has 6 O at 1.91 to 2.11 Å [FeO₆ octahedron, uneven bonds, angles 78 to 110°]. Fe2 has 6 O (5 at 1.91 to 2.06 and 1 at 2.51 Å) [FeO₆ octahedron, uneven bonds, angles 73 to 107°]. Te1 has 3 O (1 at 1.89, 1 at 1.91 and 1 at 1.97 Å) [TeO₃ trigonal pyramid]. Te2 has 4 O (3 at 1.94 to 1.98 and 1 at 2.43 Å) [TeO₃ trigonal pyramid]. Te3 has 3 O (1 at 1.91, 1 at 1.93 and 1 at 1.99 Å) and 1 Br at 3.06 Å [TeO₃ trigonal pyramid]. Te4 has 2 O at 1.87 and 1.93 Å (97° apart) and 3 Br (1 at 2.60, 1 at 3.22 and 1 at 3.23 Å) [TeO₂Br trigonal pyramid]. Br1 has 3 Te (1 at 3.06, 1 at 3.22 and 1 at 3.23 Å). Br2 has 1 Te at 2.60 Å. O1, O6, O7 and O9 have 1 Te at 1.89 to 1.93 Å and 1 Fe at 1.91 to 2.06 Å (Te–O–Fe 122 to 135°). O2 has 1 Te at 1.97 Å and 3 Fe (1 at 2.04, 1 at 2.09 and 1 at 2.51 Å). O3 and O5 have 1 Te at 1.94 to 1.95 Å and 2 Fe at 1.98 to 2.11 Å. O4 has 2 Te at 1.91 and 2.43 Å and 1 Fe at 1.94 Å. O8 has 2 Te at 1.98 and 1.99 Å (127° apart). O10 has 1 Te at 1.87 Å. The shortest Fe–Fe distance is 3.20 Å.", "Formation energy: −0.936 eV per atom, from ferromagnetic bcc Fe (space group Im-3m), trigonal Te (space group P3_121), solid Br₂ (space group Cmce) and O₂ molecules.", "D3's coefficients for Fe aren't steady in this crystal. As its lengths go from 85% to 102%, their change moves D3's energy by 49 meV per atom, by the program s-dftd3. In our tests of HSE06+D3, crystals in which it moved by over 8 meV per atom typically came out 2% larger in volume than in r²SCAN+rVV10, and others 3% smaller. So this cell and its energy may be false.", "Magnetism: antiferromagnetic, with no net moment. Spins are opposed in all of the Fe1–Fe2 pairs at 3.20 Å and in all at 3.39 Å. The moments within atomic spheres, whose radii are about 0.4 of each atom's shortest bond and so grow with it, are Fe1 ±3.66, Fe2 ±3.63, O1 ±0.15, O2 ±0.03, O4 ±0.11, O5 ±0.04, O6 ±0.17, O7 ±0.09, O9 ±0.11 μB.", "This is the lowest state found from 54 collinear starts. On the structure relaxed from parallel spins, rougher runs with fewer k-points give the states these energies in meV per Fe, by the share of pairs that are opposed: this order (all of Fe1–Fe2 at 3.17 Å, half at 4.70 Å and none of Fe2–Fe2 at 9.91 Å), −54; all of Fe1–Fe2 at 3.17 Å, all at 4.70 Å and all of Fe2–Fe2 at 9.91 Å, −51; all of Fe1–Fe2 at 3.17 Å, all at 4.70 Å and none of Fe2–Fe2 at 9.91 Å, −51; parallel, 0. With each relaxed and with the full k-points, this state lies 58 meV per Fe below parallel spins. The list leaves out further states, from −49 up.", "Band gap (revPBE+D3): 1.07 eV, direct. That is in the zone of the magnetic cell, which is twice as large as the crystal's primitive cell and folds its bands."], "on_the_method": {"caveats": ["D3's coefficients for Fe aren't steady in this crystal. As its lengths go from 85% to 102%, their change moves D3's energy by 49 meV per atom, by the program s-dftd3. In our tests of HSE06+D3, crystals in which it moved by over 8 meV per atom typically came out 2% larger in volume than in r²SCAN+rVV10, and others 3% smaller. So this cell and its energy may be false.", "D3's coefficients change steeply with this crystal's size, which may have given it a false cell, energy, modulus or magnetic order."]}}, "run_times": {"this_calculation": ["The learned potential PET-OMat, first guess at the structure, which DFT may not use (72 atoms): 17 s on 4 vCPUs (AMD EPYC).", "revPBE+D3 single point, 57 runs: from 14 s (72 atoms, 12 k-points, light settings) to 2.2 min (72 atoms, 64 k-points, spin-polarised) on 16 vCPUs, summing to 47 min.", "revPBE+D3 relaxation, 8 runs: from 36 s (72 atoms, 36 k-points, 2 steps) to 17 min (144 atoms, 6 k-points, spin-polarised, 11 steps) on 16 vCPUs, summing to 46 min.", "revPBE+D3 single point with band energies, 2 runs (144 atoms, 24 k-points, spin-polarised): 5.6 min (bands at 5 k-points) and 12 min (bands at 24 k-points) on 16 vCPUs.", "s-dftd3, D3 dispersion energies at several volumes (72 atoms): 1 s on 4 vCPUs (AMD EPYC).", "Together these used 30 vCPU-hours."]}}